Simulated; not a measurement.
{"formula": "HfMn2", "space_group": "P6_3/mmc", "property": "relaxed structure and ground state", "method": {"name": "PBE", "program": "VASP 6.6.1", "in_general": "The crystal is relaxed with density functional theory in VASP, a plane-wave PAW code, using PBE, a GGA functional, with spin. DFT starts from a learned potential's guess (PET-MAD or PET-OMat) where that lies near the starting structure, and from the starting structure too where the guess goes far. A few collinear magnetic orders are tried wherever a moment survives, and the relaxation keeps the starting symmetry unless such an order lowers it. All this is at 0 K, for perfectly ordered crystals, without zero-point energy, spin–orbit coupling, a Hubbard U or long-range dispersion forces. VASP gives the energies, forces and stresses, and our own optimiser moves the atoms and the cell, with the stress corrected for the finite cutoff."}, "structure": {"cell": {"a": 4.894, "c": 8.153}, "sites": [["Hf", "4f", "1/3", "2/3", 0.0638], ["Mn", "2a", 0, 0, 0], ["Mn", "6h", 0.8292, 0.6584, 0.25]], "relaxed_in": "PBE", "starting_structure": "a measured one from the Crystallography Open Database", "before_relaxation": {"space_group": "P6_3/mmc", "cell": {"a": 4.995, "c": 8.213}, "sites": [["Hf", "4f", "1/3", "2/3", 0.063], ["Mn", "2a", 0, 0, 0], ["Mn", "6h", 0.833, 0.666, 0.25]]}}, "values": {"volume_Å3_per_atom": 14.09, "density_g_per_cm3": 11.33, "formation_energy_eV_per_atom": -0.243, "band_gap_eV": 0.0, "magnetic_order": "ferromagnetic", "net_spin_moment_μB_per_formula_unit": 1.17, "largest_atomic_spin_moment_μB": 1.13}, "measured": ["Measured at an unlisted temperature: a = 4.995 Å and c = 8.213 Å (Wernick and Haszko, Journal of Physics and Chemistry of Solids 18, 207, 1961; COD 1523075). The relaxed volume is 4.7% smaller. In the measured cell, the relaxed fractional coordinates put every atom within 0.04 Å of its measured place."], "notes_on_the_results": {"notes": ["Relaxed HfMn₂: space group P6_3/mmc, 12 atoms in the primitive cell, 14.09 Å³ per atom, 11.33 g/cm³", "Neighbours: Hf has 12 Mn (3 at 2.87, 6 at 2.88 and 3 at 2.91 Å) and 4 Hf (3 at 3.01 and 1 at 3.04 Å). Mn1 has 6 Mn at 2.50 Å and 6 Hf at 2.87 Å [icosahedron]. Mn2 has 6 Mn (2 at 2.39, 2 at 2.50 and 2 at 2.51 Å) and 6 Hf (4 at 2.88 and 2 at 2.91 Å) [icosahedron].", "Formation energy: −0.243 eV per atom, from hcp Hf (space group P6_3/mmc) and α-Mn (space group I-43m, taken as ferrimagnetic, unlike the real metal).", "Magnetism: undecided, since the lowest states are too close to rank with confidence. One has opposed spins and no net moment, and the results here are for another, which is ferromagnetic, with a net moment of 1.17 μB per formula unit (μ₀M = 0.322 T). The moments within atomic spheres, whose radii are about 0.4 of each atom's shortest bond and so grow with it, are Hf −0.11, Mn1 1.13, Mn2 0.51 μB.", "This is the lowest state found from 30 collinear starts (one more did not converge). On the structure relaxed from parallel spins, rougher runs with fewer k-points give the states these energies in meV per Mn, by the share of pairs that are opposed: parallel, 0; 2/3 of Mn2–Mn2 at 2.39 Å, half of Mn1–Mn2 at 2.50 Å, all of Mn1–Mn1 at 4.08 Å and 1/3 of Mn2–Mn2 at 4.94 Å (0.3 to 1.4 μB on Mn), +1.9; all of Mn1–Mn1 at 4.08 Å (1.0 μB on only 1/4 of the Mn), +6.8; all of Mn2–Mn2 at 2.39 Å, none of Mn1–Mn2 at 2.50 Å, none of Mn1–Mn1 at 4.08 Å and all of Mn2–Mn2 at 4.94 Å (0.2 to 0.9 μB on only 3/4 of the Mn), +7.8. With each relaxed and with the full k-points, the best other state lies 2.8 meV per Mn higher. The list leaves out further states, from +7.5 up.", "Band gap (PBE): none, so it is a metal. The density of states at the Fermi level, averaged over about 0.1 eV, is 1.20 per eV per atom. Its spin polarisation is 39%, in favour of the majority spin."]}, "run_times": {"this_calculation": ["VASP, PBE single point, 29 runs (12 atoms): from 87 s (196 k-points, light settings) to 62 min (196 k-points, spin-polarised, light settings) on 16 vCPUs, summing to 5.9 h.", "VASP, PBE single point, 6 runs (24 atoms, spin-polarised): from 12 min (96 k-points, light settings) to 1.9 h (72 k-points, light settings) on 32 vCPUs, summing to 3.8 h.", "The learned potential PET-OMat, finite-difference Hessian to precondition DFT's relaxation, 9 runs: from 7 s to 11 s (both of those: 12 atoms) on 4 vCPUs, summing to 84 s.", "VASP, PBE relaxation, 6 runs (12 atoms, spin-polarised): from 7.2 min (144 k-points, 3 steps) to 69 min (144 k-points, 8 steps) on 16 vCPUs (AMD EPYC), summing to 2.7 h.", "VASP, PBE relaxation, 3 runs (24 atoms, spin-polarised): from 39 min (60 k-points, 4 steps) to 3.4 h (60 k-points, 10 steps) on 32 vCPUs, summing to 4.7 h.", "VASP, PBE single point, with its SCF unconverged, 2 runs (12 atoms, 196 k-points, spin-polarised, light settings): 63 to 66 min each on 16 vCPUs (AMD EPYC).", "VASP, check of an input that wasn't run, unfinished: 2 s on 16 vCPUs (AMD EPYC).", "VASP, PBE single point with band energies (12 atoms, 320 k-points, bands at 88 k-points, spin-polarised): 14 min on 16 vCPUs (AMD EPYC).", "Together these used 447 vCPU-hours."]}}